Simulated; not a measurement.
{"material": "amorphous Sr₀.₇Ti₀.₃O₁.₃ on 3C-SiC", "family": "amorphous insulators on silicon, germanium and other cubic channels", "design": {"channel": "3C-SiC", "host": "Sr", "guest": "Ti", "share": 0.3, "nitrogen": 0}, "what": "one cell of amorphous Sr₀.₇Ti₀.₃O₁.₃", "formula": "Sr31Ti13O57", "method": "Quenched from the melt with the learned potential PET-MAD, which also gave the vibrations, and relaxed with its cell in r²SCAN (our DFT code). The gap with vibrations is from one snapshot, so its difference from the gap at rest is noisy. A gap is at Γ. It passes over one filled level for every 20 anions, and up to as many empty ones that are spread over fewer than ten atoms. The optical permittivity is from r²SCAN in VASP.", "check_against_measurements": {"summary": "This method failed its check, against internal photoemission from one group on 12 channels and photoemission from seven groups on silicon. Between channels, a change in the insulator's conduction edge over the channel's valence edge was 0.68 eV off (root mean square), where 0.5 was allowed and predicting no change gives 0.70. A change of insulator was 0.69 eV off for electrons, against 0.64, and 0.87 for holes, against 0.92. Without silica, both were about twice as far off as predicting no change. Against internal photoemission, the conduction edges of insulators other than silica lay 0.5 eV too low on silicon, on average, and 0.5 eV too high on germanium. Barriers for holes were 0.7 eV too high on average, and Al₂O₃'s and HfO₂'s on silicon 0.9 to 2.3 eV too high. Nine of the alloy channels weren't compared, SiGe among them. The channel's gap, which the barrier for electrons subtracts, is unchecked, as are the density, the permittivity and the bonds.", "properties": {}}, "caveats": ["By our own rule, a cell is partly crystallised if its cations' strongest Bragg peak is over half a perfect crystal's. Glassy ones have 0.15 to 0.4 of it, and some lie between.", "The hybrid's gaps of these glasses can miss those of real films by about 2 eV either way. Silica's is 9.9 eV against a measured 8.9 (Afanas'ev and Stesmans, 2000)."], "quench_ps": 14.1, "partly_crystallised": false, "density_g_cm3": 4.016, "optical_permittivity_zz": 3.318, "gap_ev": {"r2scan": 3.421, "hse06": 4.401, "dielectric_dependent_pbe0": 5.576, "dielectric_dependent_pbe0_with_vibrations": 5.332}, "cations": {"Sr": {"anions_around": 5.903, "median_bond_angstrom": 2.54}, "Ti": {"anions_around": 4.308, "median_bond_angstrom": 1.829}}, "largest_force_left_ev_angstrom": 0.059, "structure_from_learned_potential": {"lattice_angstrom": [[12.164, 0.0, 0.0], [0.0, 12.164, 0.0], [0.0, 0.0, 12.164]], "sites_fractional": [["O", 0.7132, 0.4283, 0.3765], ["Sr", 0.4494, 0.0027, 0.2515], ["Sr", 0.9851, 0.8583, 0.5647], ["Sr", 0.8491, 0.3113, 0.8731], ["O", 0.2154, 0.1974, 0.2719], ["O", 0.6995, 0.2311, 0.7308], ["Ti", 0.7562, 0.1774, 0.3972], ["Sr", 0.7177, 0.7416, 0.5883], ["Sr", 0.8595, 0.3599, 0.1886], ["Ti", 0.0302, 0.0053, 0.096], ["O", 0.3443, 0.5904, 0.4987], ["O", 0.1419, 0.4819, 0.4071], ["Sr", 0.835, 0.8163, 0.8573], ["Sr", 0.0981, 0.3927, 0.7604], ["O", 0.3729, 0.178, 0.6512], ["O", 0.5418, 0.5868, 0.2165], ["O", 0.6348, 0.1695, 0.4862], ["O", 0.2689, 0.2928, 0.8197], ["Sr", 0.4422, 0.6905, 0.357], ["O", 0.9634, 0.3778, 0.02], ["Sr", 0.3494, 0.4082, 0.9725], ["Sr", 0.0175, 0.0303, 0.8382], ["O", 0.8849, 0.9545, 0.7125], ["O", 0.1262, 0.5861, 0.7669], ["O", 0.5245, 0.0805, 0.8322], ["Ti", 0.8728, 0.5608, 0.6965], ["O", 0.7363, 0.5466, 0.6314], ["Ti", 0.3422, 0.4465, 0.5142], ["O", 0.0771, 0.9234, 0.2218], ["Sr", 0.9357, 0.4349, 0.4324], ["O", 0.2038, 0.5545, 0.9854], ["O", 0.8997, 0.7041, 0.6864], ["Sr", 0.2694, 0.906, 0.4959], ["O", 0.6991, 0.9115, 0.9846], ["Ti", 0.6001, 0.2103, 0.8398], ["O", 0.507, 0.8035, 0.0715], ["O", 0.1279, 0.7708, 0.3995], ["Sr", 0.3434, 0.6947, 0.0552], ["O", 0.8306, 0.5077, 0.8331], ["Ti", 0.3755, 0.3113, 0.7106], ["O", 0.8542, 0.7684, 0.4335], ["Ti", 0.163, 0.3382, 0.3677], ["Sr", 0.8695, 0.5702, 0.0241], ["O", 0.3264, 0.3558, 0.394], ["Ti", 0.254, 0.8587, 0.758], ["O", 0.6902, 0.6742, 0.0056], ["Sr", 0.9451, 0.7506, 0.2641], ["O", 0.8451, 0.2657, 0.4776], ["O", 0.6502, 0.7614, 0.7709], ["Sr", 0.5127, 0.0235, 0.6288], ["O", 0.9749, 0.4816, 0.621], ["O", 0.7356, 0.2105, 0.2512], ["Sr", 0.1155, 0.5209, 0.1819], ["O", 0.7577, 0.7765, 0.1986], ["O", 0.4642, 0.383, 0.5826], ["O", 0.2009, 0.9984, 0.7736], ["O", 0.4869, 0.5538, 0.9782], ["O", 0.4302, 0.012, 0.452], ["O", 0.1074, 0.0145, 0.5109], ["Sr", 0.3167, 0.1088, 0.8956], ["O", 0.1321, 0.0679, 0.0077], ["O", 0.9166, 0.5568, 0.2335], ["O", 0.3284, 0.2169, 0.058], ["O", 0.9611, 0.1235, 0.1543], ["O", 0.1788, 0.7079, 0.1752], ["Sr", 0.5937, 0.3638, 0.2405], ["Sr", 0.1439, 0.6167, 0.5658], ["Sr", 0.1599, 0.154, 0.6302], ["Sr", 0.0309, 0.1083, 0.3571], ["O", 0.6921, 0.462, 0.0915], ["Sr", 0.7583, 0.0794, 0.0895], ["Ti", 0.182, 0.8176, 0.2706], ["O", 0.3941, 0.8858, 0.7171], ["Sr", 0.1038, 0.2544, 0.0871], ["O", 0.6308, 0.9596, 0.1937], ["Sr", 0.6719, 0.3688, 0.5621], ["O", 0.4911, 0.3244, 0.8161], ["O", 0.1031, 0.2646, 0.4766], ["Sr", 0.7237, 0.6175, 0.3271], ["Ti", 0.3295, 0.2615, 0.1999], ["O", 0.9928, 0.212, 0.7571], ["Sr", 0.536, 0.8715, 0.874], ["O", 0.3251, 0.8506, 0.2927], ["Ti", 0.6534, 0.8363, 0.1026], ["O", 0.284, 0.4016, 0.1694], ["O", 0.1798, 0.8008, 0.6458], ["O", 0.26, 0.4017, 0.6336], ["O", 0.2445, 0.7724, 0.888], ["Sr", 0.4408, 0.2042, 0.4517], ["O", 0.93, 0.9532, 0.0039], ["O", 0.0011, 0.6951, 0.9431], ["O", 0.0442, 0.338, 0.2686], ["Sr", 0.8499, 0.1291, 0.6321], ["Sr", 0.717, 0.8956, 0.3611], ["Sr", 0.632, 0.5773, 0.8201], ["O", 0.8339, 0.0504, 0.4178], ["O", 0.6868, 0.2189, 0.9586], ["Ti", 0.1344, 0.6539, 0.8945], ["O", 0.6017, 0.7523, 0.4298], ["O", 0.4616, 0.2127, 0.2535], ["Ti", 0.5984, 0.578, 0.0765]]}, "structure_after_r2scan": {"lattice_angstrom": [[12.075, 0.353, 1.047], [0.353, 12.547, 0.126], [1.047, 0.126, 11.701]], "sites_fractional": [["O", 0.7127, 0.4066, 0.3921], ["Sr", 0.4384, 0.9819, 0.2171], ["Sr", 0.9465, 0.8974, 0.5339], ["Sr", 0.8412, 0.3208, 0.871], ["O", 0.3708, 0.0927, 0.0565], ["O", 0.6903, 0.2887, 0.7543], ["Ti", 0.7332, 0.169, 0.426], ["Sr", 0.746, 0.7215, 0.5704], ["Sr", 0.8603, 0.3368, 0.2051], ["Ti", 0.0484, 0.0237, 0.1103], ["O", 0.3104, 0.582, 0.4732], ["O", 0.1515, 0.4334, 0.4123], ["Sr", 0.8567, 0.773, 0.84], ["Sr", 0.0892, 0.4364, 0.8206], ["O", 0.3547, 0.1826, 0.656], ["O", 0.5092, 0.6388, 0.2336], ["O", 0.5921, 0.2102, 0.4927], ["O", 0.245, 0.3085, 0.8448], ["Sr", 0.418, 0.7401, 0.4283], ["O", 0.9573, 0.3828, 0.0066], ["Sr", 0.3591, 0.4279, 0.9482], ["Sr", 0.0149, 0.0174, 0.8408], ["O", 0.8887, 0.9352, 0.7346], ["O", 0.1192, 0.6216, 0.7937], ["O", 0.5636, 0.0968, 0.7979], ["Ti", 0.8778, 0.5381, 0.6899], ["O", 0.7562, 0.5274, 0.6186], ["Ti", 0.2973, 0.4439, 0.4755], ["O", 0.0926, 0.9547, 0.2456], ["Sr", 0.8968, 0.4219, 0.448], ["O", 0.1848, 0.5453, 0.0034], ["O", 0.9346, 0.6663, 0.6415], ["Sr", 0.229, 0.9683, 0.5427], ["O", 0.7382, 0.8843, 0.9841], ["Ti", 0.6097, 0.2098, 0.8656], ["O", 0.5098, 0.8359, 0.0601], ["O", 0.1348, 0.8217, 0.458], ["Sr", 0.355, 0.7246, 0.0905], ["O", 0.8283, 0.5343, 0.8441], ["Ti", 0.3407, 0.3271, 0.6927], ["O", 0.8585, 0.8098, 0.4012], ["Ti", 0.2071, 0.3238, 0.3074], ["Sr", 0.8533, 0.5643, 0.051], ["O", 0.3515, 0.3722, 0.332], ["Ti", 0.2972, 0.8476, 0.7679], ["O", 0.672, 0.6598, 0.0163], ["Sr", 0.9355, 0.7833, 0.1993], ["O", 0.8567, 0.2293, 0.4705], ["O", 0.6803, 0.7565, 0.7662], ["Sr", 0.5252, 0.0429, 0.6069], ["O", 0.9677, 0.4196, 0.6546], ["O", 0.7351, 0.1827, 0.2718], ["Sr", 0.0961, 0.5316, 0.2121], ["O", 0.7479, 0.7432, 0.1922], ["O", 0.4193, 0.3718, 0.5299], ["O", 0.2042, 0.9635, 0.7572], ["O", 0.4741, 0.5599, 0.0078], ["O", 0.4237, 0.9949, 0.4465], ["O", 0.0412, 0.0661, 0.5452], ["Sr", 0.3205, 0.0943, 0.8556], ["O", 0.1396, 0.0742, 0.9868], ["O", 0.9026, 0.5325, 0.2534], ["O", 0.495, 0.2782, 0.9767], ["O", 0.9721, 0.1445, 0.1618], ["O", 0.1399, 0.7195, 0.2206], ["Sr", 0.5735, 0.3409, 0.2924], ["Sr", 0.1474, 0.6664, 0.5928], ["Sr", 0.0908, 0.2481, 0.6078], ["Sr", 0.0277, 0.1352, 0.3587], ["O", 0.6718, 0.4628, 0.1436], ["Sr", 0.7637, 0.0577, 0.0999], ["Ti", 0.1673, 0.8318, 0.3017], ["O", 0.4227, 0.917, 0.7689], ["Sr", 0.1141, 0.2643, 0.0447], ["O", 0.6313, 0.937, 0.1968], ["Sr", 0.6101, 0.3813, 0.5925], ["O", 0.4455, 0.3955, 0.7512], ["O", 0.2053, 0.204, 0.3943], ["Sr", 0.6978, 0.5954, 0.3256], ["Ti", 0.4074, 0.2152, 0.1034], ["O", 0.9711, 0.1947, 0.7763], ["Sr", 0.5867, 0.9074, 0.8671], ["O", 0.3153, 0.8364, 0.2701], ["Ti", 0.6556, 0.8166, 0.1002], ["O", 0.2787, 0.3093, 0.1374], ["O", 0.2959, 0.7886, 0.6301], ["O", 0.2184, 0.3994, 0.6307], ["O", 0.2512, 0.7663, 0.9084], ["Sr", 0.401, 0.1895, 0.4355], ["O", 0.9481, 0.9497, 0.0586], ["O", 0.9954, 0.7003, 0.0016], ["O", 0.0642, 0.3254, 0.2599], ["Sr", 0.8384, 0.1166, 0.6667], ["Sr", 0.6833, 0.8862, 0.3723], ["Sr", 0.6251, 0.5925, 0.8334], ["O", 0.7388, 0.0349, 0.4943], ["O", 0.72, 0.1692, 0.9436], ["Ti", 0.1373, 0.6652, 0.9314], ["O", 0.6026, 0.7289, 0.4593], ["O", 0.4769, 0.182, 0.2225], ["Ti", 0.5759, 0.5731, 0.1057]]}, "run_times": ["r²SCAN and HSE06 on the channel's crystal in our DFT code (8 atoms): 9 s on 16 vCPUs (AMD EPYC).", "melt, quench and vibrations of the glass with PET-MAD, 6 runs (101 atoms): 1,499 to 1,997 s each on 4 vCPUs (AMD EPYC).", "r²SCAN relaxation of the glass in our DFT code, 6 runs (101 atoms): 167 to 757 s each on 16 vCPUs (AMD EPYC, Intel Xeon).", "levels of the glass in our DFT code, once with HSE06 and twice with dielectric-dependent PBE0, 6 runs (101 atoms): 287 to 1,269 s each on 16 vCPUs (AMD EPYC, Intel Xeon).", "melt and quench of the insulator on the channel with PET-MAD, 10 runs (233 atoms): 551 to 1,121 s each on 16 vCPUs (AMD EPYC, Intel Xeon).", "r²SCAN relaxation of the stack in our DFT code, 10 runs (233 atoms): 143 to 611 s each on 16 vCPUs (AMD EPYC, Intel Xeon)."]}